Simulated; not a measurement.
{"formula": "MgZn7", "space_group": "Fm-3m", "property": "optical response and colour of a metal", "method": {"name": "r²SCAN", "program": "dft", "known_error": "In our tests on 21 metals, its reflectance near 633 nm missed the measured one by 4 percentage points in the median, but by 19 to 28 in copper, TiN and AuAl₂, and in an earlier test by 38 in VN."}, "notes": ["The spectrum is that of independent particles, without local fields or spin–orbit coupling. The free electrons' damping isn't calculated, but taken as 0.1 eV. The transitions between bands are smeared by 0.1 eV, and their lifetimes, which would smooth peaks and dips, are left out.", "A reflectance is a flat surface's at normal incidence, and the colour is that of its mirror reflection in daylight. They and ε are means over polarisations. The film is free-standing and has that mean ε, and the sunlight is AM1.5G. The sphere is far smaller than the wavelength, and a value for a range is a mean over photon energy. The dip is the lowest clear local minimum from 390 to 750 nm, and its place is only rough.", "The lowest plasmon is taken as the first energy at which ε₁ rises through zero with an ε₂ under 2, or under 5 if that zero is sharp. The strongest peak of energy loss can lie far higher. Over 8 eV ε₁ often grazes zero, so the plasmon can be many eV wide, and another zero could have counted. Its energy hasn't been tested against measurement."], "structure": {"cell": {"a": 7.838}, "sites": [["Mg", "4a", 0, 0, 0], ["Zn", "4b", 0.5, 0.5, 0.5], ["Zn", "24d", 0, 0.25, 0.25]], "relaxed_in": "r²SCAN", "starting_structure": "a calculated one from the Alexandria database"}, "values": {"unscreened_plasma_energy_of_free_electrons_eV": 10.07, "lowest_plasmon_eV": 11.85, "interband_onset_eV": null, "reflectance_percent": {"450 nm": 82, "550 nm": 88, "633 nm": 92, "650 nm": 93}, "permittivity_at_633_nm": {"ε1": -35, "ε2": 8.8}, "dip_in_reflectance": {"wavelength_nm": 460, "reflectance_percent": 81}, "interband_ε2": {"0.5 eV": 196, "0.75 eV": 89, "1 eV": 36, "1.25 eV": 20, "1.5 eV": 12, "2 eV": 7.4, "3 eV": 6.8, "5 eV": 1.6}, "plasmonic_quality_−ε1/ε2_at_633_nm": 4.0, "colour_CIELAB": {"L*": 95, "a*": 1, "b*": 4, "C*": 4}, "sunlight_absorbed_by_an_opaque_piece_percent": 9, "daylight_through_a_10_nm_film_percent": 20, "absorption_of_a_small_sphere_in_water_um2_per_um3": {"400 to 700 nm": 5.6, "700 to 1350 nm": 0.5}, "mean_interband_ε2_from_800_to_2500_nm": 59}, "ground_state": {"method": "r²SCAN", "program": "dft", "energy_above_hull_meV_per_atom": 93, "magnetic_order": "none"}, "notes_on_the_results": {"notes": ["With the transitions between bands, the lowest plasmon lies at 11.85 eV, where the mean ε₁ rises through zero and ε₂, with the free electrons' part, is 0.67.", "Up to 8 eV, the mean ε₂ of the transitions between bands has a local peak of 10 at 2.7 eV. It is already over 1 at 0.3 eV, the lowest energy that is looked at, so no onset is given. A clear window, in which it stays under 1 just above the plasmon, is looked for only where the plasmon lies under 5 eV.", "The absorption of a small sphere of it in water has no strong, clear peak between 0.5 and 5 eV, but rises to 90 μm² per μm³ by 5 eV. The sphere's plasmon needs ε₁ near −3.5 and a small ε₂."]}, "run_times": {"this_property": ["r²SCAN single point with independent-particle optics (8 atoms, 8×8×8 k-mesh, 89 bands, k·p interpolation between the k-points): 39 s on 4 vCPUs (AMD EPYC)."]}}